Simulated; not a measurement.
{"formula": "Ba2PdGa2", "space_group": "C2/m", "property": "orbital make-up of the electronic states", "method": {"name": "r²SCAN, with Löwdin's projections of the states", "program": "our DFT code", "known_error": "In our tests on 61 crystals, our DFT code and VASP agreed within 0.05 eV on a centre and 1 point on a share nine times in ten, but another choice of orbitals often changes a share by 10 to 60% of itself, and typically moves a centre by 0.1 eV, or by 0.3 for an early metal's d and 0.7 for a metal's p."}, "notes": ["Our DFT code projects the states on free atoms' orbitals, made orthogonal by Löwdin's method, and our own script averages over energy, so counts and shares are approximate.", "A shell's centre is the mean energy of the middle 80% of its filled states, over all its element's atoms, and its marks are the means around their 10% and 90% points. Its count includes its share of the bonds, so a formally empty shell has one too.", "Energies are from the Fermi level, and states are counted down to −12 eV, or −17 for Ba 5p, Ga 4s and Ga 4p. A shell may have gaps between its marks, so its centre is a mean and needn't be a level. Weight in a distant band can pull a mark far out, and the centre too.", "Densities of states are of both spins, and are converged to about 5%, except beside narrow peaks and in dips. Those at the Fermi level are averaged over about 0.1 eV, so beside a steep edge they take in its tail.", "The rest of the states lies in shells that aren't named, such as most elements' outer s, or in no orbital, as between the atoms. Most metals' empty p shells aren't projected on, so their neighbours' counts and shares take in part of that weight.", "The empty d shell of Ba is projected on for the shares, and not for the counts.", "The d shell of Ba is wide enough to take in part of the neighbours' states, so its weight at the Fermi level can be too high.", "These states are calculated without spin–orbit coupling, which would split Ba 5p."], "values": {"filled_shells": {"Ba 5p": {"electrons_per_atom": 5.9, "centre_eV": -13.99, "lower_mark_eV": -14.3, "upper_mark_eV": -13.7}, "Pd 4d": {"electrons_per_atom": 9.4, "centre_eV": -3.16, "lower_mark_eV": -4.2, "upper_mark_eV": -2.4}, "Ga 4s": {"electrons_per_atom": 1.5, "centre_eV": -5.83, "lower_mark_eV": -7.6, "upper_mark_eV": -2.1}, "Ga 4p": {"electrons_per_atom": 2.5, "centre_eV": -1.67, "lower_mark_eV": -6.4, "upper_mark_eV": -0.2}}, "states_at_the_fermi_level_per_eV_per_atom": 0.69, "mean_states_per_eV_per_atom_in_ranges_from_the_fermi_level": {"−1.5 to 0 eV": 0.61, "−0.3 to 0 eV": 0.68, "0 to 0.3 eV": 0.69, "0 to 1.5 eV": 0.77}, "shares_at_the_fermi_level_percent": {"Ga 4p": 49, "Ba 5d": 34, "Pd 4d": 6, "Ga 4s": 2, "the rest": 8}, "states_at_the_fermi_level_per_eV_per_atom_of_its_element": {"Ba 5d": 0.6, "Pd 4d": 0.22, "Ga 4s": 0.038, "Ga 4p": 0.85}}, "structure": {"cell": {"a": 12.575, "b": 4.359, "c": 11.949, "beta": 116.41}, "sites": [["Ba", "4i", 0.0101, 0, 0.1576], ["Ba", "4i", 0.1884, 0, 0.6132], ["Pd", "4i", 0.3048, 0, 0.1661], ["Ga", "4i", 0.2965, 0, 0.9428], ["Ga", "4i", 0.4904, 0, 0.6215]], "relaxed_in": "r²SCAN", "starting_structure": "a calculated one from the Alexandria database"}, "ground_state": {"method": "r²SCAN", "program": "our DFT code", "energy_above_hull_meV_per_atom": 74, "magnetic_order": "none"}, "notes_on_the_results": {"notes": ["Within 1.5 eV of the Fermi level the density of states, per eV and atom and averaged over about 0.1 eV, is highest (1.00) at +1.15 eV. Within 1.5 eV of the Fermi level it is lowest (0.35) at the lower end of that range."]}, "run_times": {"this_property": ["Our DFT code, r²SCAN single point with density of states, 2 runs (10 atoms, 9×9×9 k-mesh, 16×16×16 k-mesh for the density of states): 1.7 to 1.8 min each on 16 vCPUs (AMD EPYC).", "Of these, the runs added for the analysis of the shells (methods run: r²SCAN) used 27 vCPU-minutes.", "Of these, the runs added for the analysis of the Fermi level (methods run: r²SCAN) used 29 vCPU-minutes.", "A calculation may also rest on runs that weren't added for it."]}}